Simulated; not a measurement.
{"series": "Responses to fields and strains: Fluorite oxides with 2 Sr on cation sites and 2 anion vacancies, in a cell of 32 formula units, as a (111) film at +2% strain", "what_changes": "the host", "about": "These values are gathered from the members' own records, and the series may have further members that aren't given here. A pair of members is compared in the methods that have both. The methods disagree on it if two put it in opposite orders, each by more than any stated margin, and it's otherwise too close to tell if one is within that margin. Signs are counted likewise. A percentage is null where the mean size is within the margin. Agreement between methods doesn't show that they're right.", "quantities": [{"quantity": "the polar phase's static permittivity normal to the film", "methods_and_checks": ["DFT, for one domain at 0 K, from structures that the learned potential PET-MAD proposed. Each functional has its own relaxations. Against measurements, the static permittivity of stress-free cells in r²SCAN+rVV10 had errors of −31 to +145% (8 values) in HfO2 and its alloys and −11 to +27% (6 values) in ZrO2 and its alloys."], "members": [{"member": "Hf0.5Zr0.5O2", "note": "In r²SCAN and PBEsol the polar cell lies 30 to 34% of the way from the pure phase to the tetragonal phase, so its piezoelectric constants can be far from an undistorted one's. The polar phase's ions don't respond linearly to fields of ±1 MV/cm in r²SCAN+rVV10, so its linear values may hold only for much smaller ones. The polar phase's atoms moved further after its cell was relaxed, which leaves a stress of 1.5 GPa in PBEsol.", "r²SCAN+rVV10": 26.9, "r²SCAN": 29.8, "PBEsol": 30.8, "LDA": 30.3}, {"member": "HfO2", "note": "In every method the polar cell lies 26 to 29% of the way from the pure phase to the tetragonal phase, so its piezoelectric constants can be far from an undistorted one's.", "r²SCAN+rVV10": 26.1, "r²SCAN": 27.3, "PBEsol": 27.6, "LDA": 25.1}, {"member": "ZrO2", "note": "No value in r²SCAN+rVV10. It relaxed to a structure nearer to the tetragonal phase."}], "agreement": {"margin": 0.3, "all methods": {"on_each_member's_sign": {"agree": 2, "disagree": 0}, "on_each_pair's_order": {"agree": 1, "disagree": 0}}, "r²SCAN against r²SCAN+rVV10": {"on_each_member's_sign": {"agree": 2, "disagree": 0}, "on_each_pair's_order": {"agree": 1, "disagree": 0}, "mean_difference": 2.05, "mean_absolute_difference_as_percent_of_the_mean_size": 7.7, "mean_absolute_difference_in_changes_between_members_as_percent_of_their_mean_size": 212.5}, "PBEsol against r²SCAN+rVV10": {"on_each_member's_sign": {"agree": 2, "disagree": 0}, "on_each_pair's_order": {"agree": 1, "disagree": 0}, "mean_difference": 2.7, "mean_absolute_difference_as_percent_of_the_mean_size": 10.2, "mean_absolute_difference_in_changes_between_members_as_percent_of_their_mean_size": 300.0}, "LDA against r²SCAN+rVV10": {"on_each_member's_sign": {"agree": 2, "disagree": 0}, "on_each_pair's_order": {"agree": 1, "disagree": 0}, "mean_difference": 1.2, "mean_absolute_difference_as_percent_of_the_mean_size": 8.3, "mean_absolute_difference_in_changes_between_members_as_percent_of_their_mean_size": 550.0}}}, {"quantity": "the polar phase's e33, in C/m²", "methods_and_checks": ["DFT, for one domain at 0 K, from structures that the learned potential PET-MAD proposed. Each functional has its own relaxations. Signs are for an axis along the polarisation, as counted from the fluorite structure. This quantity wasn't checked against measurements in HfO2 or ZrO2."], "members": [{"member": "Hf0.5Zr0.5O2", "note": "In r²SCAN and PBEsol the polar cell lies 30 to 34% of the way from the pure phase to the tetragonal phase, so its piezoelectric constants can be far from an undistorted one's. The polar phase's ions don't respond linearly to fields of ±1 MV/cm in r²SCAN+rVV10, so its linear values may hold only for much smaller ones. The polar phase's atoms moved further after its cell was relaxed, which leaves a stress of 1.5 GPa in PBEsol.", "r²SCAN": -1.67, "PBEsol": -1.17, "LDA": -1.28}, {"member": "HfO2", "note": "In every method the polar cell lies 26 to 29% of the way from the pure phase to the tetragonal phase, so its piezoelectric constants can be far from an undistorted one's.", "r²SCAN": -1.53, "PBEsol": -1.38, "LDA": -1.01}, {"member": "ZrO2", "note": "No value in r²SCAN+rVV10. It relaxed to a structure nearer to the tetragonal phase."}]}, {"quantity": "the polar phase's d33 with its plane clamped, in pm/V", "methods_and_checks": ["DFT, for one domain at 0 K, from structures that the learned potential PET-MAD proposed. Each functional has its own relaxations. Signs are for an axis along the polarisation, as counted from the fluorite structure. This quantity wasn't checked against measurements in HfO2 or ZrO2."], "members": [{"member": "Hf0.5Zr0.5O2", "note": "In r²SCAN and PBEsol the polar cell lies 30 to 34% of the way from the pure phase to the tetragonal phase, so its piezoelectric constants can be far from an undistorted one's. The polar phase's ions don't respond linearly to fields of ±1 MV/cm in r²SCAN+rVV10, so its linear values may hold only for much smaller ones. The polar phase's atoms moved further after its cell was relaxed, which leaves a stress of 1.5 GPa in PBEsol.", "r²SCAN": 1.47, "PBEsol": 3.1, "LDA": 8.23}, {"member": "HfO2", "note": "In every method the polar cell lies 26 to 29% of the way from the pure phase to the tetragonal phase, so its piezoelectric constants can be far from an undistorted one's.", "r²SCAN": 2.43, "PBEsol": 2.27, "LDA": 1.75}, {"member": "ZrO2", "note": "No value in r²SCAN+rVV10. It relaxed to a structure nearer to the tetragonal phase."}]}, {"quantity": "the tetragonal phase's static permittivity normal to the film, with its fourfold axis at about 55° to the film's normal", "methods_and_checks": ["DFT, for one domain at 0 K, from structures that the learned potential PET-MAD proposed. Each functional has its own relaxations. Against measurements, the static permittivity of stress-free cells in r²SCAN+rVV10 had errors of −31 to +145% (8 values) in HfO2 and its alloys and −11 to +27% (6 values) in ZrO2 and its alloys."], "members": [{"member": "Hf0.5Zr0.5O2", "note": "In every method the tetragonal cell has distorted with the cell's own period, and only 22% of the Hf and Zr that could have eight bonds keep them. That can halve its permittivity.", "r²SCAN+rVV10": 24.2, "r²SCAN": 25.1, "PBEsol": 26.0, "LDA": 24.0}, {"member": "HfO2", "note": "In every method the tetragonal cell has distorted with the cell's own period, and only 18 to 27% of the Hf and Zr that could have eight bonds keep them. That can halve its permittivity.", "r²SCAN+rVV10": 22.7, "r²SCAN": 23.4, "PBEsol": 24.2, "LDA": 22.5}, {"member": "ZrO2", "note": "In r²SCAN+rVV10, r²SCAN and PBEsol the tetragonal cell has distorted with the cell's own period, and only 22 to 71% of the Hf and Zr that could have eight bonds keep them. That can halve its permittivity. The tetragonal phase's ions don't respond linearly to fields of ±1 MV/cm in r²SCAN+rVV10, so its linear values may hold only for much smaller ones. The tetragonal phase's atoms moved further after its cell was relaxed, which leaves a stress of 0.9 GPa in PBEsol.", "r²SCAN+rVV10": 26.7, "r²SCAN": 25.3, "PBEsol": 25.4, "LDA": 26.2}], "agreement": {"margin": 0.3, "all methods": {"on_each_member's_sign": {"agree": 3, "disagree": 0}, "on_each_pair's_order": {"agree": 2, "disagree": 1}}, "r²SCAN against r²SCAN+rVV10": {"on_each_member's_sign": {"agree": 3, "disagree": 0}, "on_each_pair's_order": {"agree": 2, "disagree": 0, "too_close_to_tell": 1}, "mean_difference": 0.0667, "mean_absolute_difference_as_percent_of_the_mean_size": 4.1, "mean_absolute_difference_in_changes_between_members_as_percent_of_their_mean_size": 57.5}, "PBEsol against r²SCAN+rVV10": {"on_each_member's_sign": {"agree": 3, "disagree": 0}, "on_each_pair's_order": {"agree": 2, "disagree": 1}, "mean_difference": 0.667, "mean_absolute_difference_as_percent_of_the_mean_size": 6.3, "mean_absolute_difference_in_changes_between_members_as_percent_of_their_mean_size": 77.5}, "LDA against r²SCAN+rVV10": {"on_each_member's_sign": {"agree": 3, "disagree": 0}, "on_each_pair's_order": {"agree": 3, "disagree": 0}, "mean_difference": -0.3, "mean_absolute_difference_as_percent_of_the_mean_size": 1.2, "mean_absolute_difference_in_changes_between_members_as_percent_of_their_mean_size": 7.5}}}, {"quantity": "the monoclinic phase's static permittivity normal to the film, with its long axis (when stress-free) at about 55° to the film's normal, its twofold axis at about 55° to the film's normal and the normal within its obtuse angle", "methods_and_checks": ["DFT, for one domain at 0 K, from structures that the learned potential PET-MAD proposed. Each functional has its own relaxations. Against measurements, the static permittivity of stress-free cells in r²SCAN+rVV10 had errors of −31 to +145% (8 values) in HfO2 and its alloys and −11 to +27% (6 values) in ZrO2 and its alloys."], "members": [{"member": "Hf0.5Zr0.5O2", "r²SCAN+rVV10": 20.6, "r²SCAN": 21.0, "PBEsol": 21.4, "LDA": 20.2}, {"member": "HfO2", "r²SCAN+rVV10": 21.2, "r²SCAN": 20.4, "PBEsol": 25.6, "LDA": 19.8}, {"member": "ZrO2", "r²SCAN+rVV10": 21.5, "r²SCAN": 21.9, "PBEsol": 22.2, "LDA": 20.8}], "agreement": {"margin": 0.2, "all methods": {"on_each_member's_sign": {"agree": 3, "disagree": 0}, "on_each_pair's_order": {"agree": 1, "disagree": 2}}, "r²SCAN against r²SCAN+rVV10": {"on_each_member's_sign": {"agree": 3, "disagree": 0}, "on_each_pair's_order": {"agree": 2, "disagree": 1}, "mean_difference": 0.0, "mean_absolute_difference_as_percent_of_the_mean_size": 2.5, "mean_absolute_difference_in_changes_between_members_as_percent_of_their_mean_size": 133.3}, "PBEsol against r²SCAN+rVV10": {"on_each_member's_sign": {"agree": 3, "disagree": 0}, "on_each_pair's_order": {"agree": 2, "disagree": 1}, "mean_difference": 1.97, "mean_absolute_difference_as_percent_of_the_mean_size": 9.3, "mean_absolute_difference_in_changes_between_members_as_percent_of_their_mean_size": 411.1}, "LDA against r²SCAN+rVV10": {"on_each_member's_sign": {"agree": 3, "disagree": 0}, "on_each_pair's_order": {"agree": 2, "disagree": 1}, "mean_difference": -0.833, "mean_absolute_difference_as_percent_of_the_mean_size": 3.9, "mean_absolute_difference_in_changes_between_members_as_percent_of_their_mean_size": 111.1}}}]}